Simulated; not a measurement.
{"material": "P4₂/n Hf₃Ge(100) on Pm-3m NbRh₃(100)", "family": "joints between two conductors", "design": {"substrate": "NbRh3", "film": "Hf3Ge", "fit": 1}, "method": "One abrupt interface between two stoichiometric slabs in vacuum, at 0 K, with the film strained to the substrate. Indices are on the axes of each space group's standard setting. Each crystal was relaxed beforehand in r²SCAN+rVV10 in VASP. The learned potential PET-MAD ranked its faces and endings, and with D3 chose the arrangement, and but for magnetic metals and some other magnets set the film's thinning and inner displacements and each slab's far face, which DFT holds as they are. r²SCAN+rVV10 in our DFT code (PAW, 480 eV, dipole correction) relaxed up to 6 Å on each side of the interface, and the same atoms of each slab alone, for up to three pairs of endings. The values are those of the pair with the highest work of separation less the cost of its two cuts, which is the potential's less what the bare slabs gain in DFT.", "check_against_measurements": {"summary": "The works were compared with published values for 30 pairs. The 6 pairs of solid elements, whose values rest on estimated surface energies, were 0.27 J/m² off (root mean square), but the 24 of a metal on a carbide, nitride or boride, mostly measured as liquid drops and then raised by 28% (the median by which the solid metals' calculated surface energies exceed their liquids' measured surface tensions), were 1.3 J/m² too high on average, and their differences hardly beat predicting none (1.15 against 1.26 J/m²). The work functions of 41 faces, nearly all of elements, were 0.31 eV off, and 0.11 eV too low on average. Works between other compounds, and the distance, are unchecked. About a fifth of the library was added after this comparison: most of its magnets, ordered alloys and semimetals, every crystal of over 24 atoms, and those with Pr, Nd or a noble gas.", "properties": {"work of separation": {"bar": "missed, with an error in a change of 1.18 J/m², against a bar of 0.45 and 1.44 for predicting no change", "least_change_taken_as_resolved": "1.45 J/m²"}, "contact potential": {"bar": "missed, with an error in a change of 0.41 eV, against a bar of 0.30 and 0.82 for predicting no change", "least_change_taken_as_resolved": "0.45 eV"}}}, "warnings": ["Only those faces of Hf₃Ge that have small cells were tried, so it may have one of lower energy.", "Nothing tests how far the two crystals would react in time, or whether this interface could be grown. Other faces, endings or oxygen contents can give very different values."], "substrate": {"formula": "NbRh3", "space_group": "Pm-3m", "lattice_lengths_A": [3.86, 3.86, 3.86], "face": "(100)", "cells_in_the_ending": 1, "outer_planes_before_relaxing": "Rh₂, NbRh at 1.9 Å", "on_the_relaxed_bare_face": "each element's outermost atom lies at a depth of 0.0 Å for Rh and 1.7 Å for Nb", "bare_work_function_eV": 4.68}, "film": {"formula": "Hf3Ge", "space_group": "P4_2/n", "lattice_lengths_A": [10.888, 10.888, 5.394], "face": "(100)", "cells_in_the_ending": 1, "outer_planes_before_relaxing": "HfGe, Hf₂ at 0.7 Å, Hf at 1.2 Å, HfGe at 1.8 Å", "on_the_relaxed_bare_face": "each element's outermost atom lies at a depth of 0.0 Å for Ge and 0.1 Å for Hf", "note": "The lattice lengths are the unstrained crystal's, and the bare levels the strained film's.", "bare_work_function_eV": 3.71}, "fit": "1 cell of Hf₃Ge(100) on 4 of NbRh₃(100), with [001] along [011], in 59.6 Å² and 96 atoms; the film is strained by +1.2% and +0.3% in the plane and −0.4% along its normal", "values": {"work_of_separation_J_per_m2": 4.75, "shortest_distance_across_A": 2.44, "contact_potential_eV": -0.96}, "standard_errors": {"work_of_separation_J_per_m2": 0.01, "contact_potential_eV": 0.03}, "definitions": {"work_of_separation_J_per_m2": "The energy to part the interface into two relaxed slabs, with the film still strained.", "shortest_distance_across_A": "The shortest distance between an atom of the substrate and one of the film.", "contact_potential_eV": "The film's work function less the substrate's, on the bare faces that join.", "standard_errors": "Rough allowances for tied endings, a field in a slab, charge in r²SCAN's bands or a semimetal's gap on the k-mesh. They aren't statistical, and leave out the method's own error."}, "search": ["the learned potential PET-MAD, with D3's dispersion, relaxed 48 placings of 6 pairs of endings, and has a work of separation of 4.90 J/m² for this one", "NbRh₃ ends, before relaxing and in one cell of its face, in Rh₂, NbRh at 1.9 Å", "Hf₃Ge ends, before relaxing and in one cell of its face, in HfGe, Hf₂ at 0.7 Å, Hf at 1.2 Å, HfGe at 1.8 Å"], "other_endings": ["in the same DFT with Hf₃Ge ending in Hf₂, Hf at 0.6 Å, HfGe at 1.2 Å, Hf at 1.5 Å, which ranks 0.06 J/m² behind: contact potential −1.02 eV and work of separation 4.77 J/m², with a bare work function of 3.66 eV for Hf₃Ge and Hf–Rh nearest across (its joined cell's furthest atom, of Hf, moved 0.59 Å)", "in the same DFT with Hf₃Ge ending in HfGe, HfGe at 0.8 Å, Hf₂ at 1.5 Å, Hf at 2.0 Å, which ranks 0.36 J/m² behind: contact potential −0.69 eV and work of separation 4.46 J/m², with a bare work function of 3.99 eV for Hf₃Ge and Ge–Rh nearest across (its joined cell's furthest atom, of Ge, moved 0.50 Å)", "another pair of endings ties with the first, in this ranking or in the potential's alone, so its values could have come first"], "bonding": "shortest distance across 2.44 Å (Ge–Rh, the film's atom first); contacts within 1.17 times their covalent radii and 0.7 Å of both atoms' shortest: Ge–Rh 6.7 per nm² at 2.44–2.79 Å, Hf–Rh 31.9 per nm² at 2.46–3.27 Å", "structure": {"cell_A": [[3.86, 3.86, 0.0], [-7.719, 7.719, 0.0], [0.0, 0.0, 40.32]], "symbols": "Nb Rh Rh Rh Nb Rh Rh Rh Nb Rh Rh Rh Nb Rh Rh Rh Nb Rh Rh Rh Nb Rh Rh Rh Nb Rh Rh Rh Nb Rh Rh Rh Nb Rh Rh Rh Nb Rh Rh Rh Nb Rh Rh Rh Nb Rh Rh Rh Hf Ge Hf Hf Hf Hf Ge Hf Hf Ge Hf Hf Hf Hf Ge Hf Hf Ge Hf Hf Hf Hf Ge Hf Hf Ge Hf Hf Hf Hf Ge Hf Hf Ge Hf Hf Hf Hf Ge Hf Hf Ge Hf Hf Hf Hf Ge Hf", "substrate_atoms": 48, "positions_from_the_learned_potential_A": [[-3.86, 3.86, 6.95], [-1.93, 5.79, 6.91], [-3.86, 5.79, 8.77], [-1.93, 3.86, 8.77], [-0.0, 7.72, 10.75], [-1.93, 5.79, 10.72], [-3.86, 5.77, 12.63], [-1.95, 3.86, 12.62], [-0.02, 7.7, 14.64], [-1.97, 5.73, 14.61], [-3.97, 5.69, 16.54], [-1.97, 3.82, 16.58], [-3.86, 7.72, 6.95], [-1.93, 9.65, 6.91], [-3.86, 9.65, 8.77], [-1.93, 7.72, 8.77], [-3.86, 7.72, 10.75], [-5.79, 5.79, 10.72], [-3.85, 9.65, 12.63], [-1.94, 7.7, 12.65], [-3.86, 7.69, 14.58], [-5.77, 5.8, 14.54], [-3.78, 9.68, 16.4], [-1.97, 7.65, 16.49], [-7.72, 7.72, 6.95], [-5.79, 9.65, 6.91], [-0.0, 1.93, 8.77], [-5.79, 7.72, 8.77], [3.86, 3.86, 10.75], [-5.79, 9.65, 10.72], [0.0, 1.94, 12.64], [-5.78, 7.72, 12.62], [-7.63, 7.73, 14.6], [-5.76, 9.64, 14.55], [0.01, 2.06, 16.35], [-5.67, 7.71, 16.6], [0.0, 3.86, 6.95], [1.93, 5.79, 6.91], [-0.0, 5.79, 8.77], [1.93, 3.86, 8.77], [-0.0, 3.86, 10.75], [-1.93, 1.93, 10.72], [-0.02, 5.79, 12.63], [1.94, 3.87, 12.64], [-0.04, 3.91, 14.52], [1.89, 5.82, 14.58], [-0.04, 5.72, 16.55], [1.93, 3.91, 16.38], [-5.91, 6.64, 33.37], [-4.39, 8.87, 33.41], [1.11, 4.95, 32.64], [0.73, 1.85, 32.45], [-2.53, 7.24, 32.19], [-1.62, 4.19, 31.76], [-4.28, 5.18, 31.77], [-4.3, 10.8, 31.42], [-5.15, 7.82, 30.68], [-1.3, 1.76, 30.51], [-0.16, 6.6, 30.4], [0.75, 3.59, 29.88], [-2.38, 9.02, 29.55], [-2.85, 5.7, 29.34], [-4.92, 9.8, 28.76], [0.36, 0.61, 28.62], [-1.85, 2.8, 28.05], [-0.38, 5.23, 27.9], [-4.49, 7.34, 27.45], [-1.1, 7.8, 27.18], [1.15, 3.2, 26.81], [-3.48, 10.03, 26.37], [-0.71, 1.14, 26.13], [-2.34, 5.03, 26.01], [0.59, 5.87, 25.26], [-4.91, 5.89, 25.13], [-5.99, 8.59, 24.9], [-2.91, 7.7, 24.45], [-0.66, 3.09, 24.08], [2.74, 3.55, 23.82], [-1.38, 5.66, 23.36], [-3.76, 4.24, 23.21], [-6.0, 6.36, 22.57], [-4.55, 8.71, 22.47], [1.09, 5.31, 22.14], [0.5, 1.62, 21.75], [-2.28, 7.35, 21.29], [-1.58, 4.14, 21.04], [-4.13, 5.33, 20.65], [-4.64, 10.74, 20.71], [-5.06, 7.82, 19.84], [-1.51, 1.75, 19.82], [0.32, 7.1, 18.71], [0.11, 3.86, 18.48], [-2.24, 9.21, 18.56], [-2.45, 6.0, 18.51], [-5.52, 9.77, 18.1], [0.0, 0.35, 18.15]], "relaxed_positions_A": [[-3.86, 3.86, 6.95], [-1.93, 5.79, 6.91], [-3.86, 5.79, 8.77], [-1.93, 3.86, 8.77], [-0.0, 7.72, 10.75], [-1.93, 5.79, 10.72], [-3.86, 5.77, 12.64], [-1.94, 3.86, 12.63], [-0.02, 7.7, 14.64], [-1.97, 5.74, 14.62], [-3.95, 5.68, 16.55], [-1.96, 3.81, 16.59], [-3.86, 7.72, 6.95], [-1.93, 9.65, 6.91], [-3.86, 9.65, 8.77], [-1.93, 7.72, 8.77], [-3.86, 7.72, 10.75], [-5.79, 5.79, 10.72], [-3.85, 9.65, 12.64], [-1.94, 7.7, 12.67], [-3.86, 7.69, 14.61], [-5.79, 5.81, 14.57], [-3.8, 9.68, 16.44], [-1.97, 7.66, 16.52], [-7.72, 7.72, 6.95], [-5.79, 9.65, 6.91], [-0.0, 1.93, 8.77], [-5.79, 7.72, 8.77], [3.86, 3.86, 10.75], [-5.79, 9.65, 10.72], [0.0, 1.95, 12.64], [-5.79, 7.72, 12.62], [-7.64, 7.72, 14.61], [-5.76, 9.64, 14.56], [0.01, 2.05, 16.38], [-5.68, 7.72, 16.61], [0.0, 3.86, 6.95], [1.93, 5.79, 6.91], [-0.0, 5.79, 8.77], [1.93, 3.86, 8.77], [-0.0, 3.86, 10.75], [-1.93, 1.93, 10.72], [-0.01, 5.79, 12.64], [1.94, 3.87, 12.65], [-0.04, 3.9, 14.53], [1.9, 5.82, 14.59], [-0.02, 5.73, 16.57], [1.93, 3.91, 16.41], [-5.9, 6.66, 33.43], [-4.38, 8.89, 33.48], [1.12, 4.97, 32.71], [0.75, 1.86, 32.52], [-2.52, 7.25, 32.25], [-1.61, 4.21, 31.82], [-4.27, 5.19, 31.83], [-4.28, 10.81, 31.49], [-5.14, 7.83, 30.74], [-1.29, 1.77, 30.57], [-0.15, 6.61, 30.47], [0.76, 3.6, 29.95], [-2.37, 9.03, 29.61], [-2.84, 5.72, 29.4], [-4.9, 9.81, 28.83], [0.37, 0.63, 28.68], [-1.84, 2.81, 28.11], [-0.37, 5.24, 27.97], [-4.48, 7.36, 27.51], [-1.08, 7.81, 27.24], [1.16, 3.21, 26.87], [-3.47, 10.04, 26.43], [-0.7, 1.15, 26.2], [-2.33, 5.04, 26.07], [0.6, 5.88, 25.33], [-4.9, 5.9, 25.2], [-5.98, 8.6, 24.96], [-2.9, 7.71, 24.51], [-0.65, 3.11, 24.15], [2.75, 3.56, 23.88], [-1.37, 5.68, 23.43], [-3.75, 4.25, 23.28], [-5.98, 6.38, 22.65], [-4.53, 8.72, 22.53], [1.12, 5.34, 22.23], [0.52, 1.62, 21.83], [-2.31, 7.35, 21.33], [-1.52, 4.17, 21.09], [-4.11, 5.31, 20.7], [-4.6, 10.73, 20.74], [-5.14, 7.8, 19.91], [-1.5, 1.76, 19.89], [0.32, 7.08, 18.78], [0.1, 3.9, 18.51], [-2.23, 9.21, 18.57], [-2.48, 6.01, 18.54], [-5.54, 9.76, 18.14], [-0.01, 0.37, 18.18]], "largest_force_eV_per_A": 0.041}, "run_times": ["structure search with the learned potential PET-MAD and D3 (96 atoms): 199 s on 16 vCPUs (AMD EPYC).", "r²SCAN+rVV10 relaxation of a slab in our DFT code, 7 runs (48 to 96 atoms): 50 to 453 s each on 16 vCPUs (Intel Xeon).", "r²SCAN+rVV10 single point of a slab in our DFT code, 7 runs (48 to 96 atoms): 74 to 571 s each on 16 vCPUs (Intel Xeon)."]}